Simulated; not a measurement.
{"title": "Electromigration barriers: the Pd adatom on Pd2Si(0001)", "crystal": {"formula": "Pd2Si", "structure": "Fe2P type", "space group": "P-62m (189)", "r²SCAN conventional cell's edges in Å, and its angles": [6.471, 6.471, 3.501, 90.0, 90.0, 120.0]}, "face": "An ideal cut, bare and relaxed, with no search for a reconstruction or segregation. It has Pd and Si outermost. Of this plane's 2 ideal cuts it's the lowest in r²SCAN, at the exact composition. Those cuts are all between whole layers. A face with only part of its top layer wasn't among them, and can be lower.", "method": "Plane-wave PAW DFT, in a periodic slab of 81 atoms, 8.7 Å thick, with its lowest layers held, about 15 Å of vacuum and a dipole correction, at the perfect crystal's lattice at 0 K, with no spin–orbit coupling or zero-point energy. The learned potential PET-MAD proposed the starting structures, and gives none of the values. Structures and vibrations are r²SCAN's, without spin, with 0.25 eV of Gaussian smearing and k-points about 0.19 Å⁻¹ apart. Energies are single points on an interpolated mesh that is twice as fine, extrapolated from 0.15 eV of smearing to none, each with a search for lower electronic and magnetic states at 0.32 Å⁻¹. PBEsol and RPBE take those structures, scaled to their own volumes of the crystal. The smooth cutoff's middle is 390 eV in r²SCAN and 360 eV in the others.", "lab_check": "This method missed its lab check. The main method differed from 11 measured barriers of a metal's own adatom, on faces of Al, Cu, Ir, Rh and W, by 22% on average (9 too high), and gave no value for 1 more. Our limit for passing is 20%. Vacancies, formation energies and compounds' faces are unchecked.", "our_tests": "In r²SCAN, on pure metals, larger slabs moved 47 defects' easiest barriers on average by 5% of their mean size (0.29 eV at most, and 8 by over 10%), their formation energies by 10% (0.22 eV, and 22), and 39 activation energies by 4% (0.28 eV, and 7). Denser k-points moved barriers and activation energies by under 1% on average, and δD's prefactor by up to twofold. Compounds' faces weren't tested so. A search can miss a lower form or route. ", "about": "As this defect travels it carries 1 Pd atom with it. A migration barrier is the highest saddle of the lowest route found on which the defect advances without end, over the lowest form that has the same atoms, which needn't lie on that route. How much it carries depends on its number too, so the activation energy adds its formation energy, with atoms taken from or given to the bulk. That is an effective energy at 300 °C, with the chemical potentials that the bulk's single defects set at the exact composition. δD is its number per area in equilibrium, with its vibrations' entropy, times its diffusion coefficient and an atom's volume, on a terrace with no steps or thermal expansion. Neither δD nor the activation energy is given where it forms for under 0.15 eV in this slab, since a face with so cheap a defect wouldn't stay as it was cut. Rates are from classical harmonic transition-state theory, with the forms in equilibrium with each other, and are poor for barriers under about 0.15 eV. All methods use r²SCAN's vibrations of all the free atoms, in which any mode under 0.5 THz counts as that, but for a saddle's unstable one. Diffusion is that of a walk on the listed hops. A hop with no prefactor of its own takes that of r²SCAN's limiting one, and a form with no vibrations of its own takes the entropy of r²SCAN's lowest. The walk's count of parallel paths can be threefold off. The temperatures stand for a working chip, an accelerated test and the hottest step in making its wiring, at zero pressure. The current's force isn't calculated here. Lengths are in Å, volumes in Å³, charges in e and moments in μB. Directions have three indices. Bader charges are rough, and are left out where the program found their basins unstable.", "search": {"about": "The potential tried the extra atom's hops, alone and in exchange with a neighbour. The defect could have at most two further misplaced atoms or empty sites, within about 5 Å, and no deeper than 1.6 Å. It sought no saddle over 7 eV. r²SCAN screened the likely hops by single points, and refined the lowest routes by climbing-image elastic bands.", "on the potential": {"forms": 5, "elastic bands": 44}, "in r²SCAN": {"single points": 11, "relaxations": 2, "elastic bands": 1}}, "supercell": [[9.7071, -5.6044, 0.0], [9.7071, 5.6044, 0.0], [0.0, 0.0, 24.0]], "top layers of the clean face, in r²SCAN": {"Si": {"mean Bader charge": 0.86}, "Pd": {"mean Bader charge": -0.46}}, "forms, with energies over each method's lowest": [{"form": 1, "energy, eV": {"r²SCAN": 0.0, "PBEsol": 0.0, "RPBE": 0.0}, "in r²SCAN": {"parts": [{"part": "Pd adatom", "height over the top": 1.49, "straight beneath": "Pd, 3.2 down", "neighbours": {"Si": "2 at 2.42", "Pd": "1 at 2.69, 2 at 2.76"}, "Bader charge": -0.31}], "structure": {"elements, in order": "Si12Pd27Si15Pd28", "positions": [[0.0, 0.0, 6.5], [3.2357, 1.8681, 8.2506], [6.4714, 3.7363, 8.2506], [0.0, 0.0, 10.0012], [6.4714, 0.0, 6.5], [9.7071, 1.8681, 8.2506], [3.2357, -1.8681, 8.2506], [6.4714, 0.0, 10.0012], [12.9428, 0.0, 6.5], [6.4714, -3.7363, 8.2506], [9.7071, -1.8681, 8.2506], [12.9428, 0.0, 10.0012], [14.2162, -2.2057, 6.5], [10.9805, -3.3987, 6.5], [3.9245, 0.0, 6.5], [5.615, 1.4834, 8.2506], [12.0864, -1.4834, 8.2506], [1.7129, 0.0, 8.2506], [14.2162, -2.2057, 10.0012], [10.9805, -3.3987, 10.0012], [3.9245, 0.0, 10.0012], [10.9805, 3.3987, 6.5], [7.7448, 2.2057, 6.5], [10.3959, 0.0, 6.5], [12.0864, 1.4834, 8.2506], [8.8507, 4.121, 8.2506], [8.1843, 0.0, 8.2506], [10.9805, 3.3987, 10.0012], [7.7448, 2.2057, 10.0012], [10.3959, 0.0, 10.0012], [7.7448, -2.2057, 6.5], [14.2162, 2.2057, 6.5], [16.8673, 0.0, 6.5], [8.8507, -4.121, 8.2506], [5.615, -1.4834, 8.2506], [14.6557, 0.0, 8.2506], [7.7448, -2.2057, 10.0012], [14.2162, 2.2057, 10.0012], [16.8673, 0.0, 10.0012], [3.2384, 1.8621, 11.6556], [6.4753, 3.7308, 11.6556], [0.0159, -0.027, 13.6293], [3.3125, 1.9121, 15.2053], [6.3953, 3.6919, 15.2044], [9.7056, 1.8782, 11.6542], [3.2278, -1.8616, 11.654], [6.468, 0.0062, 13.5682], [9.674, 1.8774, 14.8782], [3.2447, -1.8348, 14.8785], [6.477, -3.74, 11.684], [9.7076, -1.8746, 11.683], [12.9447, -0.0031, 13.5757], [6.4749, -3.7736, 14.8184], [9.738, -1.8898, 14.8182], [5.623, 1.4693, 11.7396], [12.092, -1.485, 11.7721], [1.7002, -0.0093, 11.7658], [14.2288, -2.2281, 13.5063], [11.1136, -3.4746, 13.5499], [3.9278, 0.1287, 13.5284], [12.0351, -1.4764, 15.2354], [1.806, 0.0023, 15.2932], [12.0866, 1.4832, 11.7564], [8.8652, 4.1272, 11.7659], [8.1788, 0.0237, 11.7788], [10.9567, 3.4411, 13.5146], [7.6314, 2.2676, 13.5286], [10.4347, 0.0171, 13.4695], [12.0326, 1.5764, 15.2082], [8.8028, 4.0419, 15.2928], [8.2849, -0.0096, 15.1801], [8.8616, -4.1395, 11.8223], [5.5975, -1.4668, 11.7788], [14.6545, -0.0057, 11.7724], [7.7263, -2.1729, 13.474], [14.1822, 2.1809, 13.4697], [16.8671, -0.1525, 13.5495], [8.8149, -4.0585, 15.164], [5.5736, -1.5751, 15.1801], [14.6757, 0.0476, 15.2345], [5.672, 1.3844, 15.2985], [4.5296, 3.3643, 16.7183]]}}}, {"form": 2, "energy, eV": {"r²SCAN": 0.42, "PBEsol": 0.5, "RPBE": 0.35}, "in r²SCAN": {"parts": [{"part": "Pd adatom", "height over the top": 1.61, "straight beneath": "Si, 2.2 down", "neighbours": {"Si": "1 at 2.21", "Pd": "3 at 2.82"}}]}}], "hops, with energies likewise": [{"hop": 1, "from form": 2, "to form": 1, "moves": ["Pd goes 1.98 Å"], "saddle, eV": {"r²SCAN": 0.5, "PBEsol": 0.58, "RPBE": 0.4}, "r²SCAN Vineyard prefactor from form 1, THz": 1.5}], "directions": {"in any direction": {"the hops in one period of r²SCAN's route, each in some orientation and sense": [1, 1, 1, 1], "limiting hop": {"r²SCAN": 1, "PBEsol": 1, "RPBE": 1}, "migration barrier, eV": {"r²SCAN": 0.5, "PBEsol": 0.58, "RPBE": 0.4, "spread": "0.18 eV, or 37% of their mean size"}, "activation energy, with its formation, eV": {"r²SCAN": 1.17, "PBEsol": 1.25, "RPBE": 0.91, "spread": "0.34 eV, or 31% of their mean size"}, "rates": {"r²SCAN unstable mode, i THz": 1.2, "r²SCAN Vineyard prefactor from form 1, in the fixed cell, THz": 1.5, "log10 of the passages over one such saddle each way, per second, over the number of defects in the lowest form": {"100 °C": {"r²SCAN": 5.5, "PBEsol": 4.3, "RPBE": 6.8, "spread": 2.5}, "300 °C": {"r²SCAN": 7.8, "PBEsol": 7.0, "RPBE": 8.7, "spread": 1.7}, "400 °C": {"r²SCAN": 8.4, "PBEsol": 7.8, "RPBE": 9.2, "spread": 1.4}}}, "log10 of the defect's own diffusion coefficient at 300 °C, in cm²/s": {"r²SCAN": -7.7, "PBEsol": -8.4, "RPBE": -6.8}, "log10 of δD, in cm³/s": {"100 °C": {"r²SCAN": -26.1, "PBEsol": -27.6, "RPBE": -22.7, "spread": 4.9}, "300 °C": {"r²SCAN": -20.8, "PBEsol": -21.8, "RPBE": -18.5, "spread": 3.3}, "400 °C": {"r²SCAN": -19.2, "PBEsol": -20.2, "RPBE": -17.3, "spread": 2.9}}, "limiting saddle, in r²SCAN": {"moving atoms": [{"element": "Pd", "off the straight line": 0.16, "neighbours": {"Si": "1 at 2.21", "Pd": "2 at 2.75"}, "Bader charge": -0.44}], "structure": {"elements, in order": "Si12Pd27Si15Pd28", "positions": [[0.0, 0.0, 6.5], [3.2357, 1.8681, 8.2506], [6.4714, 3.7363, 8.2506], [0.0, 0.0, 10.0012], [6.4714, 0.0, 6.5], [9.7071, 1.8681, 8.2506], [3.2357, -1.8681, 8.2506], [6.4714, 0.0, 10.0012], [12.9428, 0.0, 6.5], [6.4714, -3.7363, 8.2506], [9.7071, -1.8681, 8.2506], [12.9428, 0.0, 10.0012], [14.2162, -2.2057, 6.5], [10.9805, -3.3987, 6.5], [3.9245, 0.0, 6.5], [5.615, 1.4834, 8.2506], [12.0864, -1.4834, 8.2506], [1.7129, 0.0, 8.2506], [14.2162, -2.2057, 10.0012], [10.9805, -3.3987, 10.0012], [3.9245, 0.0, 10.0012], [10.9805, 3.3987, 6.5], [7.7448, 2.2057, 6.5], [10.3959, 0.0, 6.5], [12.0864, 1.4834, 8.2506], [8.8507, 4.121, 8.2506], [8.1843, 0.0, 8.2506], [10.9805, 3.3987, 10.0012], [7.7448, 2.2057, 10.0012], [10.3959, 0.0, 10.0012], [7.7448, -2.2057, 6.5], [14.2162, 2.2057, 6.5], [16.8673, 0.0, 6.5], [8.8507, -4.121, 8.2506], [5.615, -1.4834, 8.2506], [14.6557, 0.0, 8.2506], [7.7448, -2.2057, 10.0012], [14.2162, 2.2057, 10.0012], [16.8673, 0.0, 10.0012], [3.2328, 1.863, 11.6544], [6.4692, 3.7338, 11.6345], [-0.0092, -0.0011, 13.6171], [3.2712, 1.8747, 15.0134], [6.4784, 3.7483, 14.837], [9.7068, 1.8672, 11.6609], [3.2357, -1.8668, 11.6795], [6.4705, -0.0057, 13.6088], [9.6872, 1.8748, 14.9813], [3.2352, -1.871, 14.8347], [6.4784, -3.73, 11.6575], [9.7055, -1.8686, 11.6762], [12.9434, -0.0054, 13.5946], [6.4606, -3.7634, 15.0179], [9.7193, -1.8754, 14.8854], [5.6325, 1.4724, 11.7583], [12.0758, -1.472, 11.7664], [1.7009, -0.0097, 11.7827], [14.182, -2.2029, 13.458], [11.0109, -3.4326, 13.5306], [3.9552, 0.0512, 13.5004], [5.5835, 1.5124, 15.258], [12.0733, -1.5413, 15.2568], [1.8012, -0.0117, 15.2294], [12.0942, 1.4836, 11.7799], [8.8432, 4.1351, 11.7652], [8.1785, -0.012, 11.7811], [10.9119, 3.4035, 13.5117], [7.7528, 2.1688, 13.5003], [10.4266, 0.0178, 13.5214], [12.0509, 1.5625, 15.2221], [8.8002, 4.0773, 15.2696], [8.2592, -0.0146, 15.2378], [8.8715, -4.12, 11.7799], [5.6118, -1.4732, 11.7761], [14.6472, -0.0051, 11.7559], [7.7, -2.2082, 13.528], [14.2524, 2.1489, 13.5005], [16.8858, 0.0453, 13.4935], [8.8226, -4.0594, 15.2461], [5.5576, -1.5549, 15.2345], [14.6757, 0.0075, 15.2606], [5.8613, 3.6492, 16.96]]}}}}, "for reference, copper's adatom on (111), calculated alike": {"migration barrier, eV": {"r²SCAN": 0.05, "PBEsol": 0.05, "RPBE": 0.05}, "activation energy, with its formation, eV": {"r²SCAN": 0.94, "PBEsol": 0.99, "RPBE": 0.75}}, "doubts": ["Some of these results are doubtful; see the notes after them."], "notes_on_the_results": {"doubts": ["The crystal distorts easily: one vacancy or antisite can shift half of the bulk cell's atoms by about 0.08 Å or more, so its defects' energies and entropies may depend on the cell more than most crystals' do.", "The perfect crystal is close to unstable: its cell's softest vibration, of 0.4 THz, goes to 0.8i THz when its lengths grow by 1%. So its harmonic entropies and prefactors, and the numbers of defects and rates that rest on them, may be off tenfold or more."]}, "run_times": ["r²SCAN relaxation of the crystal, and its stresses in each functional, in the DFT code (9 atoms): 95 s on 16 vCPUs (AMD EPYC).", "r²SCAN relaxation of the clean face in the DFT code (27 atoms): 13 s on 16 vCPUs (AMD EPYC).", "r²SCAN relaxation, 3 runs (81 to 82 atoms): 34 to 204 s each on 16 vCPUs (Intel Xeon, Intel Xeon 6975P-C).", "r²SCAN single point, with a search for lower electronic states, in the DFT code (81 atoms): 473 s on 16 vCPUs (Intel Xeon).", "PBEsol single point, with a search for lower electronic states, in the DFT code (81 atoms): 104 s on 16 vCPUs (AMD EPYC).", "RPBE single point, with a search for lower electronic states, in the DFT code (81 atoms): 159 s on 16 vCPUs (Intel Xeon 6975P-C).", "r²SCAN vibrations in the DFT code (81 atoms): 1,467 s on 16 vCPUs (Intel Xeon).", "search for forms and paths on a learned potential, 2 runs (82 atoms): 437 to 535 s each on 16 vCPUs (AMD EPYC, Intel Xeon).", "r²SCAN single points on proposed structures in the DFT code, 2 runs (82 atoms): 580 to 912 s each on 16 vCPUs (Intel Xeon, Intel Xeon Platinum 8375C).", "r²SCAN climbing-image elastic band in the DFT code (82 atoms): 29 s on one H100.", "r²SCAN single point, with a search for lower electronic states, in the DFT code, 3 runs (82 atoms): 20 to 25 s each on one H100.", "PBEsol single point, with a search for lower electronic states, in the DFT code, 3 runs (82 atoms): 20 to 25 s each on one H100.", "RPBE single point, with a search for lower electronic states, in the DFT code, 3 runs (82 atoms): 15 to 22 s each on one H100.", "r²SCAN vibrations, for some of the atoms, in the DFT code, 5 runs (82 atoms): 133 to 145 s each on one H100.", "r²SCAN single points on proposed structures in the DFT code (82 atoms): 21 s on one H100."]}